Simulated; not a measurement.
{"formula": "Ag4Au8In", "space_group": "Pmm2", "property": "optical response and colour of a metal", "method": {"name": "r²SCAN", "program": "dft", "known_error": "In our tests on 21 metals, its reflectance near 633 nm missed the measured one by 4 percentage points in the median, but by 19 to 28 in copper, TiN and AuAl₂, and in an earlier test by 38 in VN."}, "notes": ["The spectrum is that of independent particles, without local fields or spin–orbit coupling. The free electrons' damping isn't calculated, but taken as 0.1 eV. The transitions between bands are smeared by 0.1 eV, and their lifetimes, which would smooth peaks and dips, are left out.", "A reflectance is a flat surface's at normal incidence, and the colour is that of its mirror reflection in daylight. They and ε are means over polarisations. The film is free-standing and has that mean ε, and the sunlight is AM1.5G. The sphere is far smaller than the wavelength, and a value for a range is a mean over photon energy.", "r²SCAN puts the filled d bands of Ag and Au too high, so any transitions from them begin too low, in a true metal by some tenths of an eV.", "The lowest plasmon is taken as the first energy at which ε₁ rises through zero with an ε₂ under 2, or under 5 if that zero is sharp."], "structure": {"cell": {"a": 2.897, "b": 4.711, "c": 17.735}, "sites": [["Ag", "1a", 0, 0, 0], ["Ag", "1b", 0, 0.5, 0.1912], ["Ag", "1c", 0.5, 0, 0.4284], ["Ag", "1d", 0.5, 0.5, 0.6309], ["Au", "1a", 0, 0, 0.2856], ["Au", "1a", 0, 0, 0.5701], ["Au", "1b", 0, 0.5, 0.4807], ["Au", "1b", 0, 0.5, 0.9023], ["Au", "1c", 0.5, 0, 0.1421], ["Au", "1c", 0.5, 0, 0.8585], ["Au", "1d", 0.5, 0.5, 0.0485], ["Au", "1d", 0.5, 0.5, 0.3349], ["In", "1a", 0, 0, 0.7236]], "relaxed_in": "r²SCAN", "starting_structure": "a calculated one from the Alexandria database"}, "values": {"unscreened_plasma_energy_of_free_electrons_eV": 6.63, "least_unscreened_plasma_energy_over_polarisations_eV": 5.62, "polarisation_of_plasmon_and_onset": "along a", "lowest_plasmon_eV": null, "interband_onset_eV": null, "reflectance_percent": {"450 nm": 53, "550 nm": 78, "633 nm": 86, "650 nm": 87}, "permittivity_at_633_nm": {"ε1": -16, "ε2": 5.5}, "interband_ε2": {"0.5 eV": 103, "0.75 eV": 54, "1 eV": 36, "1.25 eV": 19, "1.5 eV": 12, "2 eV": 4.7, "3 eV": 6.1, "5 eV": 4.2}, "plasmonic_quality_−ε1/ε2_at_633_nm": 2.9, "colour_CIELAB": {"L*": 90, "a*": 1, "b*": 20, "C*": 20}, "sunlight_absorbed_by_an_opaque_piece_percent": 20, "daylight_through_a_10_nm_film_percent": 49, "width_of_hyperbolic_range_eV": 0.0, "absorption_of_a_small_sphere_in_water_um2_per_um3": {"400 to 700 nm": 31, "700 to 1350 nm": 1.7}, "mean_interband_ε2_from_800_to_2500_nm": 39}, "ground_state": {"method": "r²SCAN", "program": "dft", "energy_above_hull_meV_per_atom": 66, "magnetic_order": "none"}, "notes_on_the_results": {"notes": ["The free electrons' plasma energy is 6.63 eV (7.7 along a, 6.5 along b and 5.6 along c). The plasmon is given for light polarised along a, where the crystal conducts best. That polarisation's ε₁ first rises through zero at 5.97 eV, but with an ε₂ of 3.2 that is too damped to count as a plasmon. With such a loss a zero counts only if its width is under a fifth of its energy, and this one's width is more than that energy. That polarisation has no plasmon up to 22 eV.", "Up to 8 eV, the mean ε₂ of the transitions between bands has a local peak of 6.1 at 3.0 eV. For light polarised along a, the ε₂ of the transitions between bands is already over 1 at 0.3 eV, the lowest energy that is looked at, so no onset is given.", "At 633 nm, depending on the polarisation, it reflects 89% along a, 85% along b and 85% along c, a contrast of 4 points.", "The absorption of a small sphere of it in water has no strong, clear peak between 0.5 and 5 eV, but rises to 92 μm² per μm³ by 5 eV. The sphere's plasmon needs ε₁ near −3.5 and a small ε₂.", "From 5.81 eV to 6.11 eV, ε₁ is negative for one polarisation and positive for another. But to count as hyperbolic it has to be larger in size than ε₂ in both, and no such range is 0.05 eV wide. Within that stretch it comes nearest at 5.96 eV, where ε is −0.01 + 3.2i along a, 0.12 + 3.4i along b and −0.12 + 3.3i along c."]}, "run_times": {"this_property": ["r²SCAN single point with independent-particle optics (13 atoms, 252 k-points, 126-point k-mesh for the optics, 196 bands, k·p interpolation between the k-points): 5.8 min on 4 vCPUs (Intel Xeon)."]}}